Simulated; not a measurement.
{"formula": "BaMo3Se3", "space_group": "P6_3/m", "property": "plasma frequency and Fermi velocity", "method": {"name": "r²SCAN", "program": "The DFT code and BoltzTraP2 26.3.1", "known_error": "In our tests on 28 metals, its plasma frequencies missed the measured ones by 13% in the median and were mostly too high, most of all in the magnets Fe and FeSn, at 1.7 and 2.6 times the measured."}, "notes": ["BoltzTraP2 interpolated the bands from 1428 irreducible k-points. The sums over the Fermi surface are at 300 K, without spin–orbit coupling. The plasma frequency is Drude's, unscreened. All electrons are taken to have one mean free path λ, which isn't calculated. Correlations that make electrons heavier are left out."], "caution": "Some of these results are doubtful; see the notes after them.", "structure": {"cell": {"a": 9.037, "c": 4.498}, "sites": [["Ba", "2c", "1/3", "2/3", 0.25], ["Mo", "6h", 0.0351, 0.183, 0.25], ["Se", "6h", 0.3724, 0.3009, 0.25]], "relaxed_in": "r²SCAN", "starting_structure": "a calculated one from the Materials Project"}, "values": {"plasma_frequency_eV": 2.58, "rms_fermi_velocity_1e5_m_per_s": 3.89, "resistivity_times_mean_free_path_1e-16_ohm_m2": 38.0, "lowest_plasma_frequency_eV": 0.64, "highest_plasma_frequency_eV": 4.37, "resistivity_times_mean_free_path_along_best_axis_1e-16_ohm_m2": 14.9, "resistivity_times_mean_free_path_along_worst_axis_1e-16_ohm_m2": 172}, "ground_state": {"method": "r²SCAN", "program": "dft", "energy_above_hull_meV_per_atom": 61, "magnetic_order": "none"}, "notes_on_the_results": {"notes": ["The plasma frequency is 0.64 eV in the ab plane and 4.37 along c, with a root mean square of 2.58. On their own k-mesh, these sums have 0.38 states per eV and atom at the Fermi level.", "The resistivity times λ is 172 × 10⁻¹⁶ Ω m² in the ab plane and 14.9 along c, with a harmonic mean of 38.0.", "Its free electrons move almost only along one direction. Such a metal often opens a gap by a Peierls distortion, which needs a larger cell or less symmetry than the relaxation allows."]}, "run_times": {"this_property": ["r²SCAN single point with band energies, 10 runs (14 atoms, 225 k-points): from 8 s (bands at 30 k-points) to 48 s (bands at 714 k-points) on 16 vCPUs (AMD EPYC), summing to 5.0 min.", "BoltzTraP2, band interpolation and Boltzmann transport, 5 runs (14 atoms, 5 bands): from 2 s (30 irreducible k-points) to 13 s (1,428 irreducible k-points) on 4 vCPUs (AMD EPYC), summing to 25 s.", "Together these used 81 vCPU-minutes."]}}